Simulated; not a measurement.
{"formula": "KY2AgS4", "space_group": "Cmcm", "property": "relaxed structure and formation energy", "method": {"name": "r²SCAN", "program": "dft", "known_error": "On compounds other than oxides and halides in our tests, it missed measured formation enthalpies by 0.06 eV per atom and volumes by 1.6% on average. Its competing phases and elements may have used any of our builds. Put on one zero, their energies agreed within 0.13 meV per atom in nine of ten, but about one magnetic run in fifty ended in another state."}, "notes": ["A learned potential took the relaxation's first steps, and DFT finished it. No distortion of lower symmetry was looked for, except any that an order of spins or orbitals brings, so the crystal may be unstable against one.", "The hull is built from a list of measured and predicted phases of these elements, in the same method. Most of those were relaxed by a learned potential and then loosely by DFT, which in a few left the potential's cell as it was.", "In our tests the cohesive energies of 22 transition metals missed by 0.4 eV per atom on average, and a compound carries its elements' errors in proportion.", "A label such as S1 counts that element's sites, in the structure's order.", "The formation energy is relative to bcc K, fcc Ag, hcp Y (ferromagnetic in r²SCAN, unlike the real metal; the moments lower that metal by about 40 meV per Y atom) and orthorhombic S₈.", "Our list of phases has no other structure of this formula, so none was compared.", "r²SCAN puts Cu's and Ag's filled d levels too high, so such a compound's gap is typically 0.6 to 1.1 eV too narrow, and can close."], "values": {"formation_energy_eV_per_atom": -1.852, "energy_above_hull_meV_per_atom": 26, "cohesive_energy_eV_per_atom": 4.82, "band_gap_eV": 1.66, "gap_is_direct": false, "least_direct_gap_eV": 1.75, "density_g_per_cm3": 3.92, "volume_Å3_per_atom": 23.98, "magnetic_order": "none", "dimensions_of_bonding": 3, "is_polar": false, "nearest_neighbours_Å": {"Ag–S": 2.48, "Y–S": 2.74, "K–S": 3.07}, "neighbours": {"K": "8 S (2 at 3.07, 4 at 3.31 and 2 at 3.87 Å) and 3 Ag (2 at 3.58 and 1 at 3.76 Å) [1 more S at 4.40 Å]", "Ag": "4 S (2 at 2.48 and 2 at 2.49 Å) and 4 Y at 3.33 Å [AgS₄ tetrahedron]", "Y": "6 S (3 at 2.74, 1 at 2.81 and 2 at 2.84 Å) and 2 Ag at 3.33 Å [YS₆ octahedron, angles 81 to 95°]", "S1": "4 Y at 2.84 Å and 2 K at 3.87 Å", "S2": "2 Ag at 2.48 Å (109° apart), 2 Y at 2.81 Å and 2 K at 3.07 Å", "S3": "1 Ag at 2.49 Å, 3 Y at 2.74 Å and 2 K at 3.31 Å"}, "shortest_distances_of_other_pairs_Å": {"Y–Y": 4.0}, "lowest_mixture_of_other_formulas": [{"formula": "YAgS2", "space_group": "Pnma", "share_of_atoms": 0.5, "formation_energy_eV_per_atom": -1.566, "structure_is_by_analogy": true}, {"formula": "KYS2", "space_group": "R-3m", "share_of_atoms": 0.5, "formation_energy_eV_per_atom": -2.189, "structure_is_from": "the Materials Project"}], "energy_above_that_mixture_meV_per_atom": 26}, "structure": {"cell": {"a": 4.038, "b": 13.43, "c": 14.152}, "sites": [["K", "4c", 0, 0.1165, 0.25], ["Ag", "4c", 0, 0.8365, 0.25], ["Y", "8f", 0, 0.3678, 0.0651], ["S", "4a", 0, 0, 0], ["S", "4c", 0, 0.4443, 0.25], ["S", "8f", 0, 0.2648, 0.6024]], "relaxed_in": "r²SCAN", "before_relaxation": {"source": "a calculated one, made by putting other elements into a structure from the Materials Project or the Crystallography Open Database and relaxing it with the learned potential PET-OMat", "space_group": "Cmcm", "cell": {"a": 4.049, "b": 13.563, "c": 14.226}, "sites": [["K", "4c", 0, 0.1154, 0.25], ["Ag", "4c", 0, 0.8353, 0.25], ["Y", "8f", 0, 0.3682, 0.0651], ["S", "4a", 0, 0, 0], ["S", "4c", 0, 0.4426, 0.25], ["S", "8f", 0, 0.2629, 0.6011]]}}, "notes_on_the_results": {"notes": ["Through its 4 S, Ag shares edges with 4 Y, and corners with 2 Ag (Ag–S–Ag 109°) and 2 Y. Through its 6 S, Y shares edges with 2 Ag and 5 Y, and corners with 1 Ag and 3 Y (Y–S–Y 137 to 180°). That count leaves out K.", "No moments survive from a start with parallel spins.", "The band gap is indirect, from Γ to the zone-boundary point k = (0, 1, 0). The least direct gap lies at the zone-boundary point k = (0, 1, 0). Here k is in the reciprocal axes of the conventional cell."]}, "run_times": {"relaxation_and_ground_state": ["The learned potential PET-MAD, first guess at the structure, which DFT may not use (16 atoms): 14 s on 4 vCPUs (Intel Xeon).", "r²SCAN single point, 2 runs (16 atoms): 27 s (24 k-points, spin-polarised) and 30 s (96 k-points) on 4 vCPUs (Intel Xeon).", "r²SCAN relaxation (16 atoms, 24 k-points, 4 steps): 3 s on one H100 GPU.", "r²SCAN single point with band energies, 2 runs (16 atoms, 24 k-points): 16 s (bands at 10 k-points) and 25 s (bands at 60 k-points) on 4 vCPUs.", "Together these used 7.5 vCPU-minutes and 3 s of an H100."]}}